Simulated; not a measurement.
{"formula": "AgZnScCl6", "space_group": "P-31c", "property": "electric field gradients and quadrupole couplings", "method": {"name": "r²SCAN", "program": "dft", "known_error": "In our tests on 74 crystals, 83 quadrupole couplings of various elements lay typically 10% from the measured ones, and within 25% four times in five, though small ones can be far off."}, "notes": ["The gradients are for atoms at rest. Vzz is the tensor's principal value of largest size. A coupling is the size of eQVzz/h, for the isotope's tabulated quadrupole moment Q (Stone, IAEA, INDC(NDS)-0833, 2021).", "The remaining notes are on the crystal's structure and ground state.", "r²SCAN puts Cu's and Ag's filled d levels too high, so such a compound's gap is typically 1 to 2 eV too narrow, and can close."], "structure": {"cell": {"a": 6.338, "c": 11.999}, "sites": [["Ag", "2b", 0, 0, 0], ["Zn", "2c", "1/3", "2/3", 0.25], ["Sc", "2d", "2/3", "1/3", 0.25], ["Cl", "12i", 0.0038, 0.3586, 0.1329]], "relaxed_in": "r²SCAN", "starting_structure": "a calculated one from the Alexandria database"}, "values": {"sites": {"Ag": {"Vzz_1e21_V_per_m2": -1.01, "asymmetry": 0.0}, "Zn": {"Vzz_1e21_V_per_m2": 0.018, "asymmetry": 0.0, "isotope": "67Zn", "quadrupole_coupling_size_MHz": 0.053, "highest_NQR_line_MHz": 0.016}, "Sc": {"Vzz_1e21_V_per_m2": 0.37, "asymmetry": 0.0, "isotope": "45Sc", "quadrupole_coupling_size_MHz": 1.97, "highest_NQR_line_MHz": 0.421}, "Cl": {"Vzz_1e21_V_per_m2": -8.51, "asymmetry": 0.36, "Vzz_axis": "at 85° to its shortest bond (to Zn)", "isotope": "35Cl", "quadrupole_coupling_size_MHz": 16.8, "highest_NQR_line_MHz": 8.58}}}, "ground_state": {"method": "r²SCAN", "program": "dft", "energy_above_hull_meV_per_atom": 23, "magnetic_order": "none"}, "notes_on_the_results": {"notes": ["By Löwdin's projections, Cl's p orbital along the axis of Vzz holds 1.93 electrons, and the two across it 1.82 each on average. These counts move charge from anions to cations, so they compare only between sites with like neighbours, and to about 0.03 electron. In our tests an imbalance of under 0.2 electron followed the gradient poorly."]}, "run_times": {"this_property": ["r²SCAN single point with electric field gradients (18 atoms, 144 k-points): 42 s on 4 vCPUs (Intel Xeon).", "r²SCAN single point (18 atoms, 144 k-points): 34 s on 4 vCPUs (Intel Xeon).", "Together these used 5.1 vCPU-minutes."]}}